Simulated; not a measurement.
{"formula": "CoBi2", "space_group": "C2/m", "property": "relaxed structure and formation energy", "method": {"name": "r²SCAN+rVV10", "program": "dft"}, "notes": ["A learned potential took the relaxation's first steps, and DFT finished it. No distortion of lower symmetry was looked for, except any that an order of spins or orbitals brings, so the crystal may be unstable against one.", "The values with spin–orbit coupling rest on a further run, with no atom moved and the spins started along c. All the others leave it out. In our tests on four compounds of Pb, formation energies lay 0.12 eV per atom below measured enthalpies on average without the coupling, and 0.03 below with it.", "The hull is built from a list of measured and predicted phases of these elements, in the same method. Most of those were relaxed by a learned potential and then loosely by DFT, which in a few left the potential's cell as it was.", "In our tests the cohesive energies of 22 transition metals missed by 0.4 eV per atom on average, and a compound carries its elements' errors in proportion.", "Without spin–orbit coupling, which lowers free atoms of Tl, Pb, Bi and Po, the cohesive energy is too high.", "The states at the Fermi level are averaged over about 0.1 eV.", "A label such as Bi1 counts that element's sites, in the structure's order.", "r²SCAN puts the magnetic metals Cr, Fe and Co too low in energy beside many of their compounds, so one that has been made can seem unstable, most of all where that element is among its competing phases. In our tests, the formation energies of CoSb, Co₂P, Zr₂Co, HfCo₂, FeGe, FeSi and Cr₃Si lay about 0.1 to 0.2 eV per atom above measured ones, but those of Pt's alloys with Cr or Fe (CrPt₃, FePt, FePt₃ and Fe₃Pt) lay about as far below.", "r²SCAN+rVV10 can give a metal moments that are too large, or that the real one lacks, and can choose the wrong order."], "caution": "Some of these results are doubtful; see the notes after them.", "structure": {"cell": {"a": 13.019, "b": 4.03, "c": 5.506, "beta": 98.8}, "sites": [["Co", "4i", 0.2318, 0, 0.3706], ["Bi", "4i", 0.1609, 0, 0.8347], ["Bi", "4i", 0.4142, 0, 0.6877]], "relaxed_in": "r²SCAN+rVV10", "before_relaxation": {"source": "a calculated one from the Alexandria database", "space_group": "C2/m", "cell": {"a": 13.162, "b": 4.044, "c": 5.599, "beta": 99.79}, "sites": [["Co", "4i", 0.2338, 0, 0.3451], ["Bi", "4i", 0.1601, 0, 0.831], ["Bi", "4i", 0.4019, 0, 0.6832]]}}, "values": {"formation_energy_eV_per_atom": 0.207, "energy_above_hull_meV_per_atom": 207, "cohesive_energy_eV_per_atom": 3.15, "band_gap_eV": 0.0, "states_at_fermi_level_per_eV_per_atom": 0.56, "unenhanced_sommerfeld_coefficient_mJ_per_K2_per_mol_of_atoms": 1.32, "density_g_per_cm3": 11.1, "volume_Å3_per_atom": 23.79, "magnetic_order": "antiferromagnetic", "kind_of_order_is_decided_in_this_method": true, "net_moment_μB_per_formula_unit": 0.0, "formation_energy_with_spin_orbit_eV_per_atom": 0.25, "band_gap_with_spin_orbit_eV": 0.0, "states_at_fermi_level_with_spin_orbit_per_eV_per_atom": 0.6, "dimensions_of_bonding": 3, "is_polar": false, "nearest_neighbours_Å": {"Co–Co": 2.47, "Co–Bi": 2.72}, "neighbours": {"Co": "2 Co at 2.47 Å (109° apart) and 7 Bi at 2.72 to 2.95 Å", "Bi1": "4 Co (2 at 2.79, 1 at 2.85 and 1 at 2.95 Å) and 2 Bi at 3.39 Å", "Bi2": "3 Co (1 at 2.72 and 2 at 2.76 Å) and 1 Bi at 3.27 Å"}, "lowest_mixture_of_other_formulas": [{"formula": "Bi", "share_of_atoms": 0.667}, {"formula": "Co", "share_of_atoms": 0.333}], "energy_above_that_mixture_meV_per_atom": 207}, "notes_on_the_results": {"notes": ["The crystal's strongest bonds, judged by their lengths, formed layers before its relaxation, and now form a three-dimensional network. A bond that joins them, Bi–Bi, has shortened from 3.56 to 3.27 Å.", "The formation energy is relative to ferromagnetic fcc Co (lower in r²SCAN+rVV10 than its usual form) and rhombohedral Bi.", "Another structure of this formula, one built by analogy with a form of RhBi₂, in space group P2_1/c, lies 19 meV per atom below the crystal. That structure has a formation energy of 0.188 eV per atom and 22.4 Å³ per atom, and is listed with 12 atoms in its primitive cell. On its own mesh of k-points, that structure's gap is zero in r²SCAN+rVV10.", "In its magnetic order, a distortion shifts atoms by up to 0.03 Å, which is averaged out in the structure that is given."], "on_the_method": {"known_error": "On compounds with a large volume per atom in our tests, it missed measured formation enthalpies by 0.06 eV per atom and volumes by 1.7% on average. Its competing phases and elements may have used any of our builds. Put on one zero, their energies agreed within 0.13 meV per atom in nine of ten, but about one magnetic run in fifty ended in another state."}}, "run_times": {"relaxation_and_ground_state": ["The learned potential PET-OMat, first guess at the structure, which DFT may not use (6 atoms): 7 s on 4 vCPUs (Intel Xeon).", "r²SCAN+rVV10 single point, 2 runs (6 atoms): 6 s (240 k-points, light settings) and 8 s (72 k-points, spin-polarised) on 4 vCPUs (AMD EPYC).", "r²SCAN+rVV10 single point, 23 runs (spin-polarised): from 4 s (6 atoms, 270 k-points, light settings) to 1.7 min (12 atoms, 384 k-points) on 16 vCPUs, summing to 7.5 min.", "r²SCAN+rVV10 relaxation, 10 runs: from 7 s (6 atoms, 288 k-points, 7 steps) to 36 s (12 atoms, 144 k-points, spin-polarised, 6 steps) on 16 vCPUs, summing to 3.5 min.", "r²SCAN+rVV10 single point with band energies (24 atoms, 192 k-points, bands at 130 k-points, spin-polarised): 3.1 min on 16 vCPUs (Intel Xeon).", "r²SCAN+rVV10 single point with density of states (24 atoms, 48 k-points, 384-point k-mesh for the density of states, spin-polarised): 54 s on 16 vCPUs (AMD EPYC).", "r²SCAN+rVV10+SOC single point with density of states (24 atoms, 48 k-points, 384-point k-mesh for the density of states): 2.4 min on 16 vCPUs (AMD EPYC).", "Together these used 4.7 vCPU-hours."]}}